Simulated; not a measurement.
{"formula": "ZrP2", "space_group": "Pnma", "property": "plasma frequency and Fermi velocity", "method": {"name": "r²SCAN", "program": "The DFT code and BoltzTraP2 26.3.1", "known_error": "In our tests on 28 metals, its plasma frequencies missed the measured ones by 13% in the median and were mostly too high, most of all in the magnets Fe and FeSn, at 1.7 and 2.6 times the measured."}, "notes": ["BoltzTraP2 interpolated the bands from 1200 irreducible k-points. The sums over the Fermi surface are at 300 K, without spin–orbit coupling. The plasma frequency is Drude's, unscreened. All electrons are taken to have one mean free path λ, which isn't calculated. Correlations that make electrons heavier are left out."], "structure": {"cell": {"a": 6.516, "b": 3.527, "c": 8.793}, "sites": [["Zr", "4c", 0.2185, 0.25, 0.1623], ["P", "4c", 0.097, 0.25, 0.8545], ["P", "4c", 0.108, 0.25, 0.4606]], "relaxed_in": "r²SCAN", "starting_structure": "a measured one from the Crystallography Open Database"}, "values": {"plasma_frequency_eV": 2.25, "rms_fermi_velocity_1e5_m_per_s": 5.21, "resistivity_times_mean_free_path_1e-16_ohm_m2": 54.0, "lowest_plasma_frequency_eV": 1.58, "highest_plasma_frequency_eV": 2.59, "resistivity_times_mean_free_path_along_best_axis_1e-16_ohm_m2": 39.1, "resistivity_times_mean_free_path_along_worst_axis_1e-16_ohm_m2": 96.8}, "ground_state": {"method": "r²SCAN", "program": "dft", "energy_above_hull_meV_per_atom": 0, "magnetic_order": "none"}, "notes_on_the_results": {"notes": ["The plasma frequency is 2.59 eV along a, 2.46 along b and 1.58 along c, with a root mean square of 2.25.", "The resistivity times λ is 39.1 × 10⁻¹⁶ Ω m² along a, 50.9 along b and 96.8 along c, with a harmonic mean of 54.0."]}, "run_times": {"this_property": ["r²SCAN single point with band energies, 7 runs (12 atoms, 240 k-points): from 9 s (bands at 75 k-points) to 53 s (bands at 1,200 k-points) on 16 vCPUs, summing to 2.9 min.", "BoltzTraP2, band interpolation and Boltzmann transport, 4 runs (12 atoms, 6 bands): from 3 s (192 irreducible k-points) to 11 s (1,200 irreducible k-points) on 4 vCPUs (Intel Xeon), summing to 23 s.", "Together these used 48 vCPU-minutes."]}}